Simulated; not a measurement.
{"formula": "Mg4PdGa3", "space_group": "Pmm2", "property": "electron–phonon coupling and superconductivity", "method": {"name": "An attempt at harmonic phonons and their coupling to the electrons by linear response in r²SCAN, without spin–orbit coupling", "program": "dft", "known_error": "In our tests, several metals that have been made had an imaginary phonon in PBEsol, and of the 48 that didn't, three had one in r²SCAN."}, "values": {"electron_phonon_coupling_lambda": null, "superconducting_temperature_K": null}, "structure": {"cell": {"a": 3.265, "b": 4.308, "c": 10.356}, "sites": [["Mg", "1a", 0, 0, 0], ["Mg", "1b", 0, 0.5, 0.3386], ["Mg", "1c", 0.5, 0, 0.5233], ["Mg", "1d", 0.5, 0.5, 0.8274], ["Pd", "1a", 0, 0, 0.7396], ["Ga", "1b", 0, 0.5, 0.6043], ["Ga", "1c", 0.5, 0, 0.247], ["Ga", "1d", 0.5, 0.5, 0.1011]], "relaxed_in": "r²SCAN", "starting_structure": "a calculated one from the Alexandria database"}, "ground_state": {"method": "r²SCAN", "program": "dft", "energy_above_hull_meV_per_atom": 30, "magnetic_order": "none"}, "notes_on_the_results": {"notes": ["No value is given. In r²SCAN it has an imaginary harmonic phonon, of 6.7i meV at q = (0.5, 0.33, 0) in the reciprocal axes of the cell that is given. The crystal may distort, or be held by its atoms' own motion, or the functional may be wrong. In that phonon, Ga has 69% of the atoms' mean square displacement and Mg 31%. That displacement is 69% along a and 30% along b. Of the mean square motion between Ga and its nearest neighbours (Pd, Mg and Ga), 2% is along the bonds and the rest across them. For the linear response, the crystal was first relaxed again in r²SCAN, where its volume is 0.3% larger."]}, "run_times": {"this_property": ["r²SCAN single point, 2 runs (8 atoms): 10 s (72 k-points) and 74 s (648 k-points) on 4 vCPUs (Intel Xeon).", "r²SCAN relaxation (8 atoms, 270 k-points, 5 steps): 15 s on 16 vCPUs (Intel Xeon).", "r²SCAN DFPT electron–phonon coupling with its ground state, Boltzmann resistivity and Eliashberg equations, stopped early after an imaginary phonon (8 atoms, 324 k-points, 12-point q-mesh): 6.0 min on 60 vCPUs (Intel Xeon).", "Together these used 6.2 vCPU-hours."]}}